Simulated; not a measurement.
{"formula": "C6H15N3O7", "space_group": "C2/c", "property": "effective masses", "method": {"name": "r²SCAN+rVV10 without spin–orbit coupling or phonons, as the bare bands' conductivity masses, averaged over each edge's carriers at 300 K", "program": "The DFT code and BoltzTraP2 26.3.1"}, "notes": ["A carrier's mass is the harmonic mean over directions.", "The distance to the next band is the least at one k-point, among the states within 0.1 eV of the edge.", "A density-of-states mass gives the effective density of states at 300 K, and can lie under the conductivity mass where a band isn't parabolic.", "Values are capped at 50 mₑ. A heavier mass is only rough, and the interpolation's noise can make it far too light.", "Coordinates of k are in the reciprocal axes of the conventional cell.", "The remaining notes are on the crystal's structure and ground state.", "In a crystal of molecules, the gap in r²SCAN+rVV10 was typically 35 to 45% narrower than by G₀W₀ in our tests."], "caution": "Some of these results are doubtful; see the notes after them.", "values": {"electron_mass_mₑ": 39, "electron_masses_by_direction_mₑ": {"at 11° from c": 27, "along b": 36, "at 11° from the normal to the bc plane": "over 50"}, "electron_density_of_states_mass_mₑ": 20, "effective_density_of_conduction_states_at_300_K_per_cm3": 2.3e+21, "conduction_bottom_at": "zone-boundary point k = (1, 0, 0)", "distance_to_the_next_conduction_band_eV": 0.0, "hole_mass_mₑ": 31, "hole_masses_by_direction_mₑ": {"along b": 11, "normal to the ab plane": "over 50", "along a": "over 50"}, "hole_density_of_states_mass_mₑ": 22, "effective_density_of_valence_states_at_300_K_per_cm3": 2.6e+21, "valence_top_at": "zone-boundary point k = (0.5, 0.5, −0.5)", "distance_to_the_next_valence_band_eV": 0.0}, "structure": {"cell": {"a": 19.227, "b": 5.179, "c": 10.797, "beta": 112.81}, "sites": [["C", "8f", 0.0916, 0.195, 0.5533], ["C", "8f", 0.1319, 0.048, 0.6822], ["C", "8f", 0.1821, 0.2188, 0.7947], ["H", "4c", 0.25, 0.25, 0], ["H", "8f", 0.0531, 0.0716, 0.4753], ["H", "8f", 0.0601, 0.358, 0.5691], ["H", "8f", 0.0902, 0.0426, 0.2142], ["H", "8f", 0.1177, 0.4367, 0.4256], ["H", "8f", 0.1663, 0.1091, 0.1686], ["H", "8f", 0.1695, 0.1615, 0.4606], ["H", "8f", 0.1887, 0.3984, 0.574], ["O", "4e", 0, 0.3338, 0.25], ["O", "8f", 0.0491, 0.303, 0.8442], ["O", "8f", 0.1931, 0.4477, 0.7772], ["O", "8f", 0.2132, 0.104, 0.9112], ["N", "4e", 0, 0.5749, 0.25], ["N", "8f", 0.1459, 0.3038, 0.4995]], "relaxed_in": "r²SCAN+rVV10", "starting_structure": "a measured one from the Crystallography Open Database"}, "ground_state": {"method": "r²SCAN+rVV10", "program": "dft", "energy_above_hull_meV_per_atom": 236, "magnetic_order": "none"}, "notes_on_the_results": {"notes": ["Electrons, whose edge lies at the zone-boundary point k = (1, 0, 0): 26.9 mₑ at 11° from c, 35.8 along b and 81 at 11° from the normal to the bc plane, with a harmonic mean of 38.8. Their density-of-states mass, with all bands and valleys, is 20.1 mₑ. At the edge's own wavevector, the next band lies 0.02 eV higher. Among the states within 0.1 eV of the edge, that vertical distance falls to zero.", "Holes, whose edge lies at the zone-boundary point k = (0.5, 0.5, −0.5): 10.6 mₑ along b, 380 normal to the ab plane and 1500 along a, with a harmonic mean of 30.7. Their density-of-states mass, with all bands and valleys, is 22.0 mₑ. Two bands meet at the edge, to within 5 meV.", "HSE06 puts the valence top at zone-boundary point k = (0.5, 0.5, 0), so the holes' masses may differ from these.", "The remaining notes are on the crystal's structure and ground state.", "Its volume ends 6% smaller than in the measured structure from which it began. The calculation leaves out thermal and zero-point expansion."], "on_the_method": {"known_error": "We have no test on crystals of molecules or on bands as narrow as its electrons' and holes', whose masses depend strongly on the functional, and whose real carriers often hop as small polarons."}}, "run_times": {"this_property": ["r²SCAN+rVV10 single point with band energies, 5 runs (62 atoms, 24 k-points): from 10 s (bands at 1 k-point) to 2.4 min (bands at 320 k-points) on 16 vCPUs (Intel Xeon), summing to 4.3 min.", "BoltzTraP2, band interpolation and Boltzmann transport (62 atoms, 6 bands, 89 irreducible k-points): 2 s on 4 vCPUs (AMD EPYC).", "Together these used 69 vCPU-minutes."]}}